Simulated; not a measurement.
{"formula": "BaSr2AlO4F", "space_group": "I4/mcm", "property": "point defect", "of": {"defect": "Yb on Sr's site"}, "method": {"name": "r²SCAN supercell at one k-point, searched from several starting structures in PBEsol, corrected for its size, and set against HSE06's band edges", "program": "VASP 6.6.1, with our DFT code for the band edges and the permittivity, and pydefect 0.10.1 for the correction", "known_error": "Levels of a 4f shell weren't checked against measurement, but in r²SCAN Eu's lay 1.1 and 2.9 eV nearer the valence band, in two crystals, than an empirical model of spectra puts them; formation energies were 0.5 eV off for Schottky and Frenkel pairs, nearly all in halides, and a like calculation of neutral oxygen vacancies was 0.8 eV off."}, "notes": ["Charges from +2 to −2 were calculated, in a supercell of 72 atoms whose images lie 9.8 Å apart. There, at one mean-value k-point, away from Γ, VASP relaxed 15 defect structures with PBEsol, and then, with r²SCAN, the best at each charge that the defect held. A relaxation stops, often at its first step in the second functional, once it is predicted to gain under 4 meV more in the first or 8 meV in the second, and that gain is counted. One that runs out of steps may have up to 50 meV left. The size correction (after Kumagai and Oba) uses a static permittivity of 12.2 to 13.9 by axis.", "An electron that might trap itself beside it wasn't sought. Only the nearest neighbours are listed, so longer bonds may be left out.", "The remaining notes are on the crystal's structure and ground state.", "The gap in r²SCAN is typically 20 to 30% too narrow, by our tests."], "caution": "Some of these results are doubtful; see the notes after them.", "structure": {"cell": {"a": 6.901, "c": 11.206}, "sites": [["Ba", "4a", 0, 0, 0.25], ["Sr", "8h", 0.1688, 0.6688, 0], ["Al", "4b", 0, 0.5, 0.25], ["O", "16l", 0.1385, 0.6385, 0.3535], ["F", "4c", 0, 0, 0]], "relaxed_in": "r²SCAN", "starting_structure": "a calculated one from the Materials Cloud three-dimensional crystals database, as copied in the data set Massive Atomic Diversity"}, "values": {"stable_charges": null, "transition_levels": null, "formation_energy_with_fermi_level_at_valence_band_top_eV": null, "formation_energy_with_fermi_level_in_mid_gap_eV": null}, "ground_state": {"method": "r²SCAN", "program": "our DFT code", "energy_above_hull_meV_per_atom": 0, "magnetic_order": "none"}, "notes_on_the_results": {"notes": ["The band edges are HSE06's, by our DFT code, 6.1 eV apart. Aligned by the mean electrostatic potential, HSE06's valence-band top lies 0.78 eV below r²SCAN's, and its conduction-band bottom 0.18 eV above r²SCAN's, whose gap is 5.16 eV with the supercell's settings. Unless it is said below, a deep level stays put while those edges move, so its depth changes by that edge's shift.", "The defect's levels aren't settled, since at a charge of +2, +1, −1 and −2 a run didn't finish or didn't settle.", "The study goes on without counting those runs of the defect, so none of the numbers below is settled. That leaves no calculated state at a charge of −1, though one there may be stable. It may lie far lower, so any formation energy below may be far too high, and any charge beyond those that were calculated is a guess. As the Fermi level rises through the gap, the defect's charge goes from +1 to 0. (+1/0) lies 4.93 eV above the valence-band top and 1.19 eV below the conduction-band bottom: its hole traps itself on a single Yb (one with 2 F and 6 O neighbours). That comes from the closed shell's own orbital, counted from the band edge, which avoids the self-interaction that spreads such a carrier. This level moves with that edge, so HSE06's shift is no part of its depth.", "At a charge of 0, it has 6 O at 2.44 to 2.64 Å and 2 F at 2.52 Å, where Sr had 6 O at 2.50 to 2.69 Å and 2 F at 2.57 Å. At a charge of +1 the defect has the trapped hole. 99% of its orbital is on one Yb. The Yb's 6 bonds to O, of 2.44 to 2.64 Å, shorten by between 0.02 and 0.11 Å, and its 2 bonds to F, of 2.52 Å, shorten by 0.05 Å.", "Formation energy, not settled: −1.38 eV with the Fermi level in mid-gap (−4.44 eV at the valence-band top and 0.49 eV at the conduction-band bottom), under the conditions of growth that favour the defect most, with chemical potentials, counted from the elements at 0 K, of −1.24 eV for Yb and −1.07 eV for Sr, in equilibrium with solid BaF₂ from the Materials Project, solid YbO from the Materials Project and solid Ba₂Al₃O₆F (structure by analogy). Where the energy is below zero, the defect would form until it had moved the Fermi level.", "At a charge of +1 the defect can capture an electron from the conduction-band bottom, which frees 1.19 eV. Its luminescence isn't settled, since its levels aren't, so these numbers are only for information. The atoms then move, by 1.4 amu^½ Å in mass-weighted distance, and give 0.61 eV to phonons, so the emission peaks at 0.58 eV. Of that relaxation, 0.39 eV is the correction for the cell's size, mostly for the ions' polarisation beyond it. The motion and its forces are only those within the cell. By the forces that set off that motion, the phonons' mean energy is 49 meV, and so the Huang–Rhys factor is 12. That makes the band 0.41 eV wide at half its height in the cold, and 0.47 eV at 300 K. The two states' parabolas cross 0.14 eV up, which is the classical barrier to capture without light. Any error in HSE06's gap passes into these energies.", "At a charge of +2, +1, −1 and −2 at least one starting structure didn't settle, or rearranged the whole cell, and is left out. Where Yb has a partly filled d or f shell, its levels are less sure, since r²SCAN misplaces such a shell. Spin–orbit coupling is left out, though it is strong in the f shell of Yb.", "These further numbers aren't settled. A state at a charge of +2 isn't counted, since this method can't put a further, loosely held hole on the same footing as the trapped first one. If it is counted, then by r²SCAN's own states, at +2, 0 and −2, without the trapped one, (+2/0) lies 1.42 eV above the valence-band top."]}, "run_times": {"this_property": ["Our DFT code, r²SCAN single point (18 atoms, 32 k-points): 8 s on 4 vCPUs (AMD EPYC).", "Our DFT code, HSE06 single point with band energies (18 atoms, 3×3×3 k-mesh, bands at 2 k-points): 40 s on 16 vCPUs (AMD EPYC).", "Our DFT code, r²SCAN single point with band energies (18 atoms, 75 k-points, bands at 4 k-points): 9 s on 4 vCPUs (AMD EPYC).", "Our DFT code, r²SCAN DFPT Γ-point phonons, permittivity and Born charges with their ground state (18 atoms, 32 k-points, further k-points of its own for the field's response): 32 s on 16 vCPUs (AMD EPYC).", "pydefect, finite-size charge corrections, 15 runs: 2 to 4 s each on 4 vCPUs, summing to 43 s.", "Its runs, timed or not, include those on the perfect crystal, and any on an element, but not those behind its hull of competing phases."]}}